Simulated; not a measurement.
{"formula": "BaCoTe2O8", "space_group": "C2/m", "property": "lattice thermal conductivity", "of": {"temperature_K": 300}, "method": {"name": "harmonic phonons by finite displacements in r²SCAN+U", "program": "Our DFT code for the forces and phonopy 4.13 for the interpolation, with our own scripts for the force constants and sums", "known_error": "In our tests of r²SCAN, 11 of 136 crystals with a measured structure had an imaginary mode, and in 7 crystals whose lowest mode was at 20i to 73i cm⁻¹, VASP's lay within 9 cm⁻¹ of it."}, "notes": ["Its magnetic state has less symmetry than its space group, as has any distortion that comes with it, which can split modes, and where it makes two kinds of one named point, the softer is listed.", "Wavevectors q are in the reciprocal axes of the conventional cell.", "The values leave out spin–orbit coupling.", "The remaining notes are on the crystal's structure and ground state.", "In our tests on oxides, the gap in r²SCAN with a U missed measured ones by 0.5 eV on average, and was about as often too wide as too narrow.", "r²SCAN+U can choose the wrong magnetic order, or give one to a crystal that really has none."], "caution": "Some of these results are doubtful; see the notes after them.", "values": {"conductivity_W_per_m_K": null}, "structure": {"cell": {"a": 8.49, "b": 5.839, "c": 7.936, "beta": 95.4}, "sites": [["Ba", "2a", 0, 0, 0], ["Co", "2c", 0, 0, 0.5], ["Te", "4i", 0.3774, 0, 0.7032], ["O", "4i", 0.236, 0, 0.5169], ["O", "4i", 0.3061, 0, 0.9127], ["O", "8j", -0.0013, 0.2431, 0.2989]], "relaxed_in": "r²SCAN+U (U = 2.3 eV on Co)", "starting_structure": "a calculated one from the Alexandria database"}, "ground_state": {"method": "r²SCAN+U", "program": "our DFT code", "energy_above_hull_meV_per_atom": 159, "magnetic_order": "antiferromagnetic"}, "notes_on_the_results": {"notes": ["Those differ slightly, which adds to the error of any difference between the runs, and can by itself fail a check.", "No conductivity was calculated, since the Boltzmann equation needs every phonon to be real.", "There are imaginary modes at 4 of the 8 wavevectors that were calculated. The lowest calculated mode is 42i cm⁻¹ at q = (0, 0, 1/2). It has 44% of its kinetic energy on Te, 29% on O and 27% on Ba, and moves the atoms mostly along b. O moves furthest. So the crystal would distort at 0 K, unless zero-point motion prevents it. Heat can make such a structure stable, which harmonic phonons can't show."]}, "run_times": {"this_property": ["Our DFT code, r²SCAN+U single point, 177 runs (spin-polarised): from 21 s (24 atoms, 72 k-points) to 15 min (48 atoms, 36 k-points) on 16 vCPUs, summing to 11 h.", "Our DFT code, r²SCAN+U single point (48 atoms, 36 k-points, spin-polarised): 18 min on 16 vCPUs (Intel Xeon).", "Our DFT code, PBEsol+U single point, 3 runs (24 atoms, spin-polarised): from 21 s (36 k-points) to 42 s (112 k-points) on 16 vCPUs (Intel Xeon), summing to 85 s.", "Our DFT code, PBEsol+U single point, 2 runs (24 atoms, 16 k-points, spin-polarised, light settings): 12 to 15 s each on 4 vCPUs (Intel Xeon).", "Our DFT code, PBEsol+U search for the lowest filling of the orbitals, 2 runs (24 atoms, 12 k-points, spin-polarised, light settings): 15 s to 1.9 min each on 4 vCPUs (Intel Xeon).", "Our DFT code, PBEsol+U relaxation (24 atoms, 36 k-points, spin-polarised, 6 steps): 11 s on 16 vCPUs (AMD EPYC).", "Our DFT code, PBEsol+U single point with band energies, 2 runs (24 atoms, 112 k-points, spin-polarised): 14 s (bands at 29 k-points) and 61 s (bands at 113 k-points) on 16 vCPUs.", "Our DFT code, PBEsol+U DFPT permittivity and Born charges with their ground state (24 atoms, 72 k-points, further k-points of its own for the field's response, spin-polarised): 2.9 min on 16 vCPUs (AMD EPYC).", "phonopy, phonon spectrum and thermal properties from given force constants (12 atoms): 14 s on 4 vCPUs (Intel Xeon).", "phonopy, phonon density of states from given force constants (12 atoms): 6 s on 4 vCPUs (Intel Xeon).", "Together these used 189 vCPU-hours."]}}